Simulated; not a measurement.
{"formula": "Pd4GaAs", "space_group": "Pnma", "property": "band gap", "method": {"name": "HSE06, without phonons or spin–orbit coupling", "program": "dft", "known_error": "In our tests HSE06 closed several narrow gaps, of up to 0.3 eV, and an optical one of 0.75 eV. A zero can also be false where the real crystal has a lower symmetry."}, "values": {"band_gap_eV": 0.0}, "structure": {"cell": {"a": 6.67, "b": 3.489, "c": 15.673}, "sites": [["Pd", "4c", 0.0237, 0.25, 0.0693], ["Pd", "4c", 0.0448, 0.25, 0.7866], ["Pd", "4c", 0.1306, 0.25, 0.559], ["Pd", "4c", 0.1236, 0.25, 0.3401], ["Ga", "4c", 0.2586, 0.25, 0.1912], ["As", "4c", 0.2503, 0.25, 0.9398]], "relaxed_in": "r²SCAN", "starting_structure": "a calculated one from the Alexandria database"}, "ground_state": {"method": "r²SCAN", "program": "dft", "energy_above_hull_meV_per_atom": 8, "band_gap_eV": 0.0, "magnetic_order": "none"}, "notes_on_the_results": {"notes": ["The remaining notes are on the crystal's structure and ground state.", "The crystal lies 8 meV per atom above another structure of this formula, one built by analogy with a form of Pd₄SiAs, in space group Pnma too but with its atoms arranged differently."]}, "run_times": {"this_property": ["HSE06 single point with band energies (24 atoms, 40 k-points, bands at 6 k-points): 2.4 min on 32 vCPUs (Intel Xeon)."]}}